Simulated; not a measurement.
{"material": "Cr on ZnO(000-1)", "family": "contacts to zinc oxide and gallium oxide", "design": {"semiconductor": "ZnO", "face": "(000-1)", "contact": "Cr"}, "name": "Cr on ZnO(000-1)", "semiconductor": "ZnO", "semiconductor_face": "(000-1)", "contact": "Cr", "contact_structure": "bcc", "contact_space_group": "Im-3m", "spin": "none, so any magnetic order is left out", "terminating_element": null, "segregated_element": null, "method": "Periodic cells of alternating semiconductor and contact, each with two interfaces and its own orientation of the contact, which takes the strain. The learned potential PET-MAD chose each cell's endings and arrangement. Our DFT code then relaxed all but the semiconductor's middle in r²SCAN (PAW, 480 eV). A barrier joins r²SCAN's Fermi level to the bulk's HSE06 band edges through the electrostatic potential in that middle, with spin–orbit coupling in the valence edge. It is the named face's, and the interface energy is the mean of that face's and the opposite one's. The interface energy is against the bulk semiconductor and the strained contact, whose strain energy is the learned potential's, at the chemical potentials given, which are in the middle of any range that is left free, and against the pure element for any added atoms. That with no reservoir has each cell at the potentials that favour it least, of those that the two crystals allow. A relaxation has settled once its forces are under 0.12 eV/Å and the next step promises under 0.03 eV, or once they are under 0.35 eV/Å and two steps have gained under 0.03 eV.", "check_against_measurements": {"summary": "This method failed its comparison with measurements on such contacts. Against published electron barriers of 28 contacts on ZnO and β-Ga₂O₃, it was 0.57 eV off (root mean square), and 0.28 eV too low on average. The difference between two contacts was 0.75 eV off, which is worse than the 0.25 eV of predicting none, as it makes barriers vary with the metal far more than measured ones do. Compounds and interface energies are unchecked. That comparison came before the search was made to favour stoichiometric faces, and a rerun of most of its cases was still worse than predicting none. The calculated gaps of ZnO and β-Ga₂O₃ are only 2.50 and 4.19 eV, against a measured 3.35 (as quoted in Allen's thesis, University of Canterbury, 2008) and 4.88 (as quoted by Mock et al., Physical Review B 96, 245205, 2017), so hole barriers are probably too low. So these values are this method's, and aren't known to be a real contact's.", "properties": {}}, "notes": ["on this polar face the barrier is rough, as the potential's slope in the semiconductor's middle is followed in a straight line to the face", "every interface is clean and at 0 K; the search lets the outer 3 to 4 Å of each crystal mix, which for a reactive metal can take up most or all of the contact, as that may be only 11 Å thick", "the search is short and can miss the lowest arrangement, and the barriers have no image lowering or band bending", "the k-mesh is shifted to leave out the zone's centre, so states at a band's very edge aren't sampled; a negative barrier means that the Fermi level lies in the band, and its size is rough", "VASP supplied the band edges' small steps from the k-mesh to the true extrema, and the spin–orbit shift", "in choosing the cells, any more or less O than a stoichiometric face has was priced at whichever end of the semiconductor's range of chemical potentials favours it least", "the search could add or remove outer atoms, so the element that meets the contact needn't be the one that usually ends this face"], "caution": "Some of these results are doubtful; see the notes after them.", "electron_barrier_eV": -0.4, "hole_barrier_eV": 2.9, "hse06_band_gap_eV": 2.5, "interface_energy_J_per_m2": -0.04, "interface_energy_with_no_reservoir_J_per_m2": 1.54, "values_are": "means over the cells", "cells_without_a_result": 0, "barrier_standard_error_eV": 0.37, "barrier_standard_error_is": "from these cells' scatter", "chemical_potentials_against_the_elements_eV": {"Zn": -1.64, "O": -1.64, "Cr": 0.0}, "cells": [{"contact_face": "(110)", "contact_strains_percent": [1.2, -0.9], "area_angstrom2": 45.4, "formula": "Cr56O46Zn40", "electron_barrier_eV": -0.77, "hole_barrier_eV": 3.27, "interface_energy_J_per_m2": -0.15, "rough_electron_barrier_at_the_opposite_face_eV": 0.19, "k_mesh": [6, 4, 1], "largest_force_eV_per_angstrom": 0.088, "relaxation_settled": true, "thickest_mixed_layer_angstrom": 0.0, "contact_atoms": 56, "contact_atoms_over_3.6_angstrom_from_the_semiconductors": 29, "structure_from_the_learned_potential": {"lattice_angstrom": [[4.858, 2.805, 0.0], [-6.478, 5.61, 0.0], [0.143, -1.262, 35.774]], "species": ["Cr", "Cr", "Cr", "Cr", "Cr", "Cr", "Cr", "Cr", "Cr", "Cr", "Cr", "Cr", "Cr", "Cr", "Cr", "Cr", "O", "O", "O", "O", "O", "O", "Zn", "Zn", "Zn", "Zn", "Zn", "O", "O", "O", "O", "O", "Zn", "Zn", "Zn", "Zn", "Zn", "O", "O", "O", "O", "O", "Zn", "Zn", "Zn", "Zn", "Zn", "O", "O", "O", "O", "O", "Zn", "Zn", "Zn", "Zn", "Zn", "O", "O", "O", "O", "O", "Zn", "Zn", "Zn", "Zn", "Zn", "O", "O", "O", "O", "O", "Zn", "Zn", "Zn", "Zn", "Zn", "O", "O", "O", "O", "O", "Zn", "Zn", "Zn", "Zn", "Zn", "O", "O", "O", "O", "O", "Zn", "Zn", "Zn", "Zn", "Zn", "O", "O", "O", "O", "O", "Cr", "Cr", "Cr", "Cr", "Cr", "Cr", "Cr", "Cr", "Cr", "Cr", "Cr", "Cr", "Cr", "Cr", "Cr", "Cr", "Cr", "Cr", "Cr", "Cr", "Cr", "Cr", "Cr", "Cr", "Cr", "Cr", "Cr", "Cr", "Cr", "Cr", "Cr", "Cr", "Cr", "Cr", "Cr", "Cr", "Cr", "Cr", "Cr", "Cr"], "cartesian_positions_angstrom": [[-2.747, 3.032, -13.368], [-0.304, 4.408, -13.333], [-0.09, 6.848, -13.235], [-2.519, 5.445, -13.237], [4.176, 2.258, -13.246], [1.922, 3.334, -13.292], [-0.482, 1.944, -13.29], [1.735, 0.876, -13.226], [3.134, 4.06, -11.455], [1.061, 5.011, -11.343], [-1.514, 3.524, -11.344], [0.66, 2.735, -11.325], [-1.197, 6.013, -11.215], [-3.695, 4.678, -11.164], [2.941, 1.565, -11.191], [0.529, 0.171, -11.179], [-2.705, 5.956, -10.035], [-2.914, 3.307, -10.022], [-0.396, 7.302, -9.997], [3.712, 3.027, -10.063], [-0.206, 4.22, -10.087], [1.336, 1.539, -10.041], [1.619, 0.95, -8.102], [3.279, 3.714, -8.157], [-3.243, 3.741, -8.076], [-0.003, 3.778, -8.103], [-1.644, 6.562, -8.18], [-1.585, 2.77, -7.542], [-0.029, 5.64, -7.509], [1.628, 2.859, -7.538], [-3.26, 5.608, -7.481], [-6.457, 5.603, -7.496], [-3.243, 5.613, -5.503], [-1.611, 2.796, -5.534], [-0.009, 5.62, -5.521], [0.005, -0.001, -5.517], [1.622, 2.821, -5.533], [1.616, 0.954, -4.914], [-3.231, 3.733, -4.92], [-1.622, 6.549, -4.904], [3.242, 3.741, -4.913], [-0.002, 3.745, -4.921], [1.619, 0.935, -2.929], [-3.239, 3.74, -2.929], [-1.619, 6.545, -2.929], [3.239, 3.74, -2.929], [0.0, 3.74, -2.929], [-3.239, 5.61, -2.296], [-1.619, 2.805, -2.296], [0.0, 5.61, -2.296], [0.0, 0.0, -2.296], [1.619, 2.805, -2.296], [-3.239, 5.61, -0.316], [-1.619, 2.805, -0.316], [0.0, 5.61, -0.316], [0.0, 0.0, -0.316], [1.619, 2.805, -0.316], [1.619, 0.935, 0.316], [-3.239, 3.74, 0.316], [-1.619, 6.545, 0.316], [3.239, 3.74, 0.316], [0.0, 3.74, 0.316], [1.619, 0.935, 2.296], [-3.239, 3.74, 2.296], [-1.619, 6.545, 2.296], [3.239, 3.74, 2.296], [0.0, 3.74, 2.296], [-3.239, 5.61, 2.929], [-1.619, 2.805, 2.929], [0.0, 5.61, 2.929], [0.0, 0.0, 2.929], [1.619, 2.805, 2.929], [-3.236, 5.606, 4.887], [-1.618, 2.805, 4.895], [0.003, 5.604, 4.88], [-0.003, -0.016, 4.885], [1.611, 2.807, 4.876], [1.615, 0.939, 5.539], [-3.244, 3.738, 5.56], [-1.612, 6.532, 5.564], [3.235, 3.73, 5.543], [0.004, 3.742, 5.573], [1.595, 0.956, 7.47], [3.221, 3.684, 7.48], [-3.277, 3.746, 7.504], [-1.594, 6.506, 7.512], [0.034, 3.77, 7.518], [-1.618, 2.793, 8.069], [-3.237, 5.618, 8.154], [-1.639, 8.394, 8.147], [1.612, 2.813, 8.269], [0.014, 5.594, 8.3], [-1.546, 2.682, 9.917], [-3.686, 5.792, 10.016], [-6.071, 5.465, 10.029], [1.617, 2.511, 10.196], [-0.032, 5.791, 10.249], [-0.395, 3.782, 11.108], [-0.678, 1.207, 11.14], [1.851, 5.089, 11.165], [-2.517, 7.161, 11.195], [-2.694, 4.726, 11.332], [1.134, 3.728, 12.399], [0.926, 1.272, 12.38], [-0.901, 7.163, 12.42], [3.316, 2.801, 12.468], [-1.304, 2.401, 12.508], [-1.143, 4.869, 12.516], [-3.605, 3.513, 12.515], [-3.357, 5.984, 12.589], [-0.339, 0.669, 14.419], [-0.136, 3.124, 14.438], [2.28, 4.551, 14.454], [-2.181, 6.66, 14.459], [-2.38, 4.196, 14.464], [2.06, 2.115, 14.472], [-4.618, 5.254, 14.478], [0.06, 5.583, 14.488], [0.86, 1.399, 16.465], [-3.39, 5.949, 16.471], [3.289, 2.796, 16.463], [-1.364, 2.437, 16.456], [-1.16, 4.897, 16.459], [-0.962, 7.362, 16.465], [1.064, 3.842, 16.472], [-3.594, 3.489, 16.468], [2.075, 2.086, 18.486], [-2.176, 6.645, 18.478], [-0.354, 0.686, 18.484], [-0.154, 3.144, 18.479], [0.046, 5.6, 18.481], [-4.607, 5.246, 18.478], [2.274, 4.546, 18.48], [-2.381, 4.194, 18.481], [3.293, 2.777, 20.481], [-0.958, 7.336, 20.514], [0.864, 1.374, 20.491], [1.056, 3.849, 20.489], [-3.607, 3.511, 20.497], [-3.386, 5.934, 20.514], [-1.372, 2.445, 20.49], [-1.172, 4.902, 20.501]]}, "structure_relaxed_in_r2scan": {"lattice_angstrom": [[4.858, 2.805, 0.0], [-6.478, 5.61, 0.0], [0.201, -1.378, 35.747]], "species": ["Cr", "Cr", "Cr", "Cr", "Cr", "Cr", "Cr", "Cr", "Cr", "Cr", "Cr", "Cr", "Cr", "Cr", "Cr", "Cr", "O", "O", "O", "O", "O", "O", "Zn", "Zn", "Zn", "Zn", "Zn", "O", "O", "O", "O", "O", "Zn", "Zn", "Zn", "Zn", "Zn", "O", "O", "O", "O", "O", "Zn", "Zn", "Zn", "Zn", "Zn", "O", "O", "O", "O", "O", "Zn", "Zn", "Zn", "Zn", "Zn", "O", "O", "O", "O", "O", "Zn", "Zn", "Zn", "Zn", "Zn", "O", "O", "O", "O", "O", "Zn", "Zn", "Zn", "Zn", "Zn", "O", "O", "O", "O", "O", "Zn", "Zn", "Zn", "Zn", "Zn", "O", "O", "O", "O", "O", "Zn", "Zn", "Zn", "Zn", "Zn", "O", "O", "O", "O", "O", "Cr", "Cr", "Cr", "Cr", "Cr", "Cr", "Cr", "Cr", "Cr", "Cr", "Cr", "Cr", "Cr", "Cr", "Cr", "Cr", "Cr", "Cr", "Cr", "Cr", "Cr", "Cr", "Cr", "Cr", "Cr", "Cr", "Cr", "Cr", "Cr", "Cr", "Cr", "Cr", "Cr", "Cr", "Cr", "Cr", "Cr", "Cr", "Cr", "Cr"], "cartesian_positions_angstrom": [[-2.822, 3.167, -13.376], [-0.38, 4.543, -13.357], [-0.163, 7.0, -13.278], [-2.595, 5.592, -13.277], [4.094, 2.4, -13.268], [1.857, 3.476, -13.276], [-0.563, 2.07, -13.276], [1.67, 0.992, -13.245], [3.046, 4.22, -11.449], [0.858, 5.164, -11.341], [-1.543, 3.766, -11.344], [0.63, 2.789, -11.374], [-1.334, 6.246, -11.274], [-3.732, 4.756, -11.17], [2.862, 1.714, -11.205], [0.441, 0.306, -11.198], [-2.765, 6.061, -10.051], [-2.927, 3.331, -10.059], [-0.451, 7.399, -10.016], [3.646, 3.156, -10.076], [-0.116, 4.068, -10.082], [1.296, 1.61, -10.057], [1.617, 0.938, -8.154], [3.278, 3.702, -8.145], [-3.244, 3.732, -8.104], [0.006, 3.749, -8.107], [-1.652, 6.564, -8.22], [-1.598, 2.765, -7.534], [-0.038, 5.629, -7.535], [1.635, 2.834, -7.514], [-3.26, 5.599, -7.492], [-6.452, 5.594, -7.491], [-3.243, 5.608, -5.524], [-1.615, 2.792, -5.54], [-0.014, 5.617, -5.549], [0.008, -0.008, -5.525], [1.624, 2.81, -5.531], [1.619, 0.943, -4.9], [-3.239, 3.726, -4.914], [-1.623, 6.54, -4.897], [3.245, 3.736, -4.902], [-0.004, 3.744, -4.914], [1.619, 0.935, -2.929], [-3.239, 3.74, -2.929], [-1.619, 6.545, -2.929], [3.239, 3.74, -2.929], [0.0, 3.74, -2.929], [-3.239, 5.61, -2.296], [-1.619, 2.805, -2.296], [0.0, 5.61, -2.296], [0.0, 0.0, -2.296], [1.619, 2.805, -2.296], [-3.239, 5.61, -0.316], [-1.619, 2.805, -0.316], [0.0, 5.61, -0.316], [0.0, 0.0, -0.316], [1.619, 2.805, -0.316], [1.619, 0.935, 0.316], [-3.239, 3.74, 0.316], [-1.619, 6.545, 0.316], [3.239, 3.74, 0.316], [0.0, 3.74, 0.316], [1.619, 0.935, 2.296], [-3.239, 3.74, 2.296], [-1.619, 6.545, 2.296], [3.239, 3.74, 2.296], [0.0, 3.74, 2.296], [-3.239, 5.61, 2.929], [-1.619, 2.805, 2.929], [0.0, 5.61, 2.929], [0.0, 0.0, 2.929], [1.619, 2.805, 2.929], [-3.232, 5.609, 4.899], [-1.613, 2.807, 4.907], [0.006, 5.604, 4.89], [0.003, -0.012, 4.896], [1.614, 2.808, 4.885], [1.619, 0.941, 5.544], [-3.242, 3.738, 5.555], [-1.607, 6.535, 5.56], [3.237, 3.73, 5.538], [0.01, 3.742, 5.573], [1.603, 0.958, 7.485], [3.22, 3.686, 7.485], [-3.272, 3.749, 7.51], [-1.585, 6.514, 7.519], [0.048, 3.773, 7.53], [-1.608, 2.794, 8.074], [-3.226, 5.62, 8.156], [-1.638, 8.402, 8.15], [1.622, 2.811, 8.294], [0.02, 5.598, 8.303], [-1.565, 2.694, 9.924], [-3.722, 5.807, 10.021], [-6.08, 5.463, 10.044], [1.633, 2.53, 10.22], [-0.07, 5.838, 10.249], [-0.421, 3.784, 11.131], [-0.698, 1.231, 11.133], [1.836, 5.122, 11.174], [-2.538, 7.196, 11.222], [-2.709, 4.759, 11.345], [1.109, 3.782, 12.41], [0.898, 1.291, 12.361], [-0.9, 7.178, 12.405], [3.286, 2.843, 12.473], [-1.309, 2.419, 12.512], [-1.159, 4.864, 12.52], [-3.619, 3.546, 12.506], [-3.397, 6.016, 12.575], [-0.368, 0.684, 14.432], [-0.155, 3.136, 14.448], [2.256, 4.57, 14.468], [-2.211, 6.668, 14.462], [-2.407, 4.199, 14.47], [2.044, 2.109, 14.483], [-4.649, 5.267, 14.475], [0.036, 5.582, 14.483], [0.838, 1.416, 16.458], [-3.413, 5.974, 16.464], [3.263, 2.816, 16.448], [-1.39, 2.465, 16.453], [-1.187, 4.921, 16.457], [-0.984, 7.382, 16.474], [1.039, 3.864, 16.484], [-3.625, 3.524, 16.471], [2.047, 2.114, 18.466], [-2.204, 6.675, 18.451], [-0.386, 0.717, 18.467], [-0.179, 3.173, 18.448], [0.024, 5.629, 18.47], [-4.636, 5.27, 18.456], [2.25, 4.574, 18.45], [-2.403, 4.226, 18.465], [3.269, 2.811, 20.431], [-0.987, 7.379, 20.473], [0.842, 1.402, 20.442], [1.039, 3.868, 20.447], [-3.626, 3.534, 20.451], [-3.415, 5.978, 20.476], [-1.391, 2.466, 20.454], [-1.194, 4.931, 20.439]]}}, {"contact_face": "(110)", "contact_strains_percent": [6.5, 0.4], "area_angstrom2": 54.5, "formula": "Cr63O53Zn47", "electron_barrier_eV": -0.03, "hole_barrier_eV": 2.53, "interface_energy_J_per_m2": 0.07, "rough_electron_barrier_at_the_opposite_face_eV": -0.14, "k_mesh": [4, 4, 1], "largest_force_eV_per_angstrom": 0.055, "relaxation_settled": true, "thickest_mixed_layer_angstrom": 0.0, "contact_atoms": 63, "contact_atoms_over_3.6_angstrom_from_the_semiconductors": 34, "structure_from_the_learned_potential": {"lattice_angstrom": [[-3.239, 5.61, 0.0], [-6.478, -5.61, 0.0], [-0.782, -0.198, 35.253]], "species": ["Cr", "Cr", "Cr", "Cr", "Cr", "Cr", "Cr", "Cr", "Cr", "Cr", "Cr", "Cr", "Cr", "Cr", "Cr", "Cr", "Cr", "Cr", "O", "O", "O", "O", "O", "O", "Zn", "Zn", "Zn", "Zn", "Zn", "Zn", "O", "O", "O", "O", "O", "O", "Zn", "Zn", "Zn", "Zn", "Zn", "Zn", "O", "O", "O", "O", "O", "O", "Zn", "Zn", "Zn", "Zn", "Zn", "Zn", "O", "O", "O", "O", "O", "O", "Zn", "Zn", "Zn", "Zn", "Zn", "Zn", "O", "O", "O", "O", "O", "O", "Zn", "Zn", "Zn", "Zn", "Zn", "Zn", "O", "O", "O", "O", "O", "O", "Zn", "Zn", "Zn", "Zn", "Zn", "Zn", "O", "O", "O", "O", "O", "O", "Zn", "Zn", "Zn", "Zn", "Zn", "Zn", "O", "O", "O", "O", "O", "O", "Zn", "Zn", "Zn", "Zn", "Zn", "O", "O", "O", "O", "O", "Cr", "Cr", "Cr", "Cr", "Cr", "Cr", "Cr", "Cr", "Cr", "Cr", "Cr", "Cr", "Cr", "Cr", "Cr", "Cr", "Cr", "Cr", "Cr", "Cr", "Cr", "Cr", "Cr", "Cr", "Cr", "Cr", "Cr", "Cr", "Cr", "Cr", "Cr", "Cr", "Cr", "Cr", "Cr", "Cr", "Cr", "Cr", "Cr", "Cr", "Cr", "Cr", "Cr", "Cr", "Cr"], "cartesian_positions_angstrom": [[-6.594, -2.588, -13.23], [-4.766, 1.744, -13.226], [-4.06, -3.226, -13.221], [-4.438, -0.711, -13.188], [-6.92, -0.132, -13.182], [-2.592, 3.615, -13.172], [-2.284, 1.145, -13.176], [-6.239, -5.104, -13.157], [-1.878, -1.352, -13.159], [-5.111, -4.135, -11.407], [-3.016, -2.318, -11.406], [-0.818, -0.431, -11.29], [-3.783, 2.71, -11.231], [-5.454, -1.83, -11.229], [-7.569, -3.571, -11.231], [-5.904, 1.012, -11.21], [-8.012, -1.102, -11.19], [-3.338, 0.237, -11.182], [-7.462, 0.546, -10.075], [-3.917, -1.388, -10.063], [-3.148, 4.078, -10.046], [-1.724, 0.667, -10.041], [-6.917, -2.168, -10.009], [-4.414, 1.307, -10.0], [-3.307, -1.818, -8.164], [-8.018, 0.886, -8.153], [-6.512, -1.904, -8.07], [-4.82, 0.98, -8.067], [-3.255, 3.781, -8.075], [-1.618, 0.928, -8.06], [-4.868, -2.854, -7.569], [-4.916, 2.882, -7.553], [-6.428, -5.559, -7.521], [-6.396, -0.033, -7.506], [-1.675, 2.793, -7.485], [-3.235, 0.01, -7.471], [-6.456, -0.007, -5.509], [-4.88, 2.831, -5.534], [-4.858, -2.82, -5.551], [-3.24, 0.003, -5.49], [-8.113, -2.804, -5.492], [0.017, 0.016, -5.517], [-8.075, 0.934, -4.923], [-3.262, -1.87, -4.92], [-6.471, -1.882, -4.928], [-4.855, 0.964, -4.923], [-3.256, 3.753, -4.925], [-1.609, 0.933, -4.915], [-8.097, 0.935, -2.929], [-3.239, -1.87, -2.929], [-6.478, -1.87, -2.929], [-4.858, 0.935, -2.929], [-3.239, 3.74, -2.929], [-1.619, 0.935, -2.929], [-6.478, 0.0, -2.296], [-4.858, 2.805, -2.296], [-4.858, -2.805, -2.296], [-3.239, 0.0, -2.296], [-8.097, -2.805, -2.296], [0.0, 0.0, -2.296], [-6.478, 0.0, -0.316], [-4.858, 2.805, -0.316], [-4.858, -2.805, -0.316], [-3.239, 0.0, -0.316], [-8.097, -2.805, -0.316], [0.0, 0.0, -0.316], [-8.097, 0.935, 0.316], [-3.239, -1.87, 0.316], [-6.478, -1.87, 0.316], [-4.858, 0.935, 0.316], [-3.239, 3.74, 0.316], [-1.619, 0.935, 0.316], [-8.097, 0.935, 2.296], [-3.239, -1.87, 2.296], [-6.478, -1.87, 2.296], [-4.858, 0.935, 2.296], [-3.239, 3.74, 2.296], [-1.619, 0.935, 2.296], [-6.478, 0.0, 2.929], [-4.858, 2.805, 2.929], [-4.858, -2.805, 2.929], [-3.239, 0.0, 2.929], [-8.097, -2.805, 2.929], [0.0, 0.0, 2.929], [-6.467, 0.006, 4.897], [-4.843, 2.795, 4.9], [-4.869, -2.852, 4.878], [-3.244, 0.015, 4.895], [-8.104, -2.806, 4.888], [-0.006, 0.002, 4.898], [-8.096, 0.909, 5.598], [-3.256, -1.886, 5.456], [-6.47, -1.88, 5.536], [-4.865, 0.937, 5.562], [-3.227, 3.748, 5.57], [-1.613, 0.947, 5.552], [-3.317, -1.824, 7.381], [-6.457, -1.908, 7.462], [-3.212, 3.772, 7.528], [-1.707, 0.93, 7.521], [-8.092, 0.868, 7.56], [-4.797, 0.916, 7.554], [-4.888, 2.841, 8.023], [-3.24, -0.054, 8.092], [-6.446, -0.039, 8.198], [-4.833, -2.862, 8.203], [-8.084, -2.78, 8.223], [-0.048, 0.024, 8.241], [-5.266, 3.38, 9.757], [-6.245, -0.417, 10.048], [-0.412, 0.357, 10.101], [-5.066, -2.772, 10.102], [-7.712, -2.742, 10.126], [-3.773, 4.006, 10.986], [-8.199, 0.286, 11.05], [-6.041, 2.014, 11.042], [-3.042, -1.111, 11.086], [-3.42, 1.4, 11.1], [-8.657, -1.307, 12.179], [-1.926, 1.707, 12.228], [-6.244, -1.921, 12.221], [-4.049, 0.003, 12.228], [-4.41, 2.446, 12.26], [-6.605, 0.597, 12.281], [-3.707, -2.462, 12.298], [-1.572, -0.657, 12.306], [-5.929, -4.251, 12.307], [-3.371, 3.424, 14.16], [-0.491, 0.324, 14.163], [-5.216, -0.93, 14.182], [-3.054, 0.935, 14.183], [-2.689, -1.539, 14.185], [-4.849, -3.416, 14.186], [-7.376, -2.792, 14.187], [-7.714, -0.312, 14.183], [-5.555, 1.566, 14.191], [-5.921, -4.352, 16.132], [-8.804, -1.234, 16.13], [-1.958, 1.875, 16.142], [-1.596, -0.616, 16.148], [-4.48, 2.506, 16.138], [-4.122, 0.009, 16.148], [-3.763, -2.482, 16.156], [-6.642, 0.639, 16.139], [-6.279, -1.86, 16.132], [-0.524, 0.316, 18.126], [-3.398, 3.432, 18.122], [-3.045, 0.944, 18.119], [-2.682, -1.55, 18.123], [-5.556, 1.56, 18.124], [-5.208, -0.92, 18.12], [-4.845, -3.417, 18.125], [-7.719, -0.31, 18.116], [-7.368, -2.793, 18.12], [-1.602, -0.619, 20.103], [-4.482, 2.5, 20.11], [-4.116, -0.002, 20.119], [-3.764, -2.485, 20.082], [-6.642, 0.632, 20.11], [-6.284, -1.865, 20.11], [-5.922, -4.361, 20.082], [-8.806, -1.234, 20.117], [-1.963, 1.873, 20.112]]}, "structure_relaxed_in_r2scan": {"lattice_angstrom": [[-3.239, 5.61, 0.0], [-6.478, -5.61, 0.0], [-0.791, -0.157, 35.183]], "species": ["Cr", "Cr", "Cr", "Cr", "Cr", "Cr", "Cr", "Cr", "Cr", "Cr", "Cr", "Cr", "Cr", "Cr", "Cr", "Cr", "Cr", "Cr", "O", "O", "O", "O", "O", "O", "Zn", "Zn", "Zn", "Zn", "Zn", "Zn", "O", "O", "O", "O", "O", "O", "Zn", "Zn", "Zn", "Zn", "Zn", "Zn", "O", "O", "O", "O", "O", "O", "Zn", "Zn", "Zn", "Zn", "Zn", "Zn", "O", "O", "O", "O", "O", "O", "Zn", "Zn", "Zn", "Zn", "Zn", "Zn", "O", "O", "O", "O", "O", "O", "Zn", "Zn", "Zn", "Zn", "Zn", "Zn", "O", "O", "O", "O", "O", "O", "Zn", "Zn", "Zn", "Zn", "Zn", "Zn", "O", "O", "O", "O", "O", "O", "Zn", "Zn", "Zn", "Zn", "Zn", "Zn", "O", "O", "O", "O", "O", "O", "Zn", "Zn", "Zn", "Zn", "Zn", "O", "O", "O", "O", "O", "Cr", "Cr", "Cr", "Cr", "Cr", "Cr", "Cr", "Cr", "Cr", "Cr", "Cr", "Cr", "Cr", "Cr", "Cr", "Cr", "Cr", "Cr", "Cr", "Cr", "Cr", "Cr", "Cr", "Cr", "Cr", "Cr", "Cr", "Cr", "Cr", "Cr", "Cr", "Cr", "Cr", "Cr", "Cr", "Cr", "Cr", "Cr", "Cr", "Cr", "Cr", "Cr", "Cr", "Cr", "Cr"], "cartesian_positions_angstrom": [[-6.587, -2.617, -13.254], [-4.766, 1.701, -13.252], [-4.059, -3.262, -13.228], [-4.438, -0.743, -13.232], [-6.919, -0.168, -13.23], [-2.603, 3.569, -13.212], [-2.27, 1.125, -13.212], [-6.204, -5.159, -13.185], [-1.912, -1.367, -13.185], [-5.116, -4.182, -11.427], [-3.003, -2.336, -11.421], [-0.82, -0.464, -11.318], [-3.767, 2.712, -11.274], [-5.449, -1.749, -11.285], [-7.58, -3.632, -11.272], [-5.894, 0.845, -11.277], [-7.981, -1.157, -11.204], [-3.356, 0.239, -11.199], [-7.475, 0.488, -10.084], [-3.891, -1.39, -10.072], [-3.093, 4.058, -10.058], [-1.769, 0.627, -10.047], [-6.854, -2.251, -10.039], [-4.474, 1.33, -10.034], [-3.316, -1.803, -8.188], [-8.01, 0.865, -8.185], [-6.502, -1.93, -8.111], [-4.828, 0.987, -8.109], [-3.254, 3.774, -8.112], [-1.62, 0.92, -8.098], [-4.858, -2.874, -7.562], [-4.924, 2.89, -7.548], [-6.43, -5.563, -7.513], [-6.388, -0.056, -7.506], [-1.673, 2.786, -7.479], [-3.248, 0.022, -7.457], [-6.454, -0.016, -5.528], [-4.883, 2.832, -5.554], [-4.858, -2.829, -5.568], [-3.245, 0.005, -5.499], [-8.113, -2.809, -5.508], [0.016, 0.012, -5.533], [-8.073, 0.924, -4.907], [-3.265, -1.871, -4.905], [-6.47, -1.89, -4.912], [-4.861, 0.966, -4.906], [-3.256, 3.748, -4.91], [-1.61, 0.929, -4.897], [-8.097, 0.935, -2.929], [-3.239, -1.87, -2.929], [-6.478, -1.87, -2.929], [-4.858, 0.935, -2.929], [-3.239, 3.74, -2.929], [-1.619, 0.935, -2.929], [-6.478, 0.0, -2.296], [-4.858, 2.805, -2.296], [-4.858, -2.805, -2.296], [-3.239, 0.0, -2.296], [-8.097, -2.805, -2.296], [0.0, 0.0, -2.296], [-6.478, 0.0, -0.316], [-4.858, 2.805, -0.316], [-4.858, -2.805, -0.316], [-3.239, 0.0, -0.316], [-8.097, -2.805, -0.316], [0.0, 0.0, -0.316], [-8.097, 0.935, 0.316], [-3.239, -1.87, 0.316], [-6.478, -1.87, 0.316], [-4.858, 0.935, 0.316], [-3.239, 3.74, 0.316], [-1.619, 0.935, 0.316], [-8.097, 0.935, 2.296], [-3.239, -1.87, 2.296], [-6.478, -1.87, 2.296], [-4.858, 0.935, 2.296], [-3.239, 3.74, 2.296], [-1.619, 0.935, 2.296], [-6.478, 0.0, 2.929], [-4.858, 2.805, 2.929], [-4.858, -2.805, 2.929], [-3.239, 0.0, 2.929], [-8.097, -2.805, 2.929], [0.0, 0.0, 2.929], [-6.468, 0.007, 4.91], [-4.839, 2.802, 4.911], [-4.871, -2.851, 4.889], [-3.243, 0.022, 4.912], [-8.103, -2.794, 4.901], [-0.007, 0.007, 4.907], [-8.098, 0.91, 5.59], [-3.257, -1.884, 5.43], [-6.467, -1.877, 5.536], [-4.868, 0.943, 5.543], [-3.226, 3.757, 5.565], [-1.61, 0.956, 5.535], [-3.317, -1.83, 7.371], [-6.447, -1.904, 7.48], [-3.206, 3.79, 7.544], [-1.695, 0.956, 7.524], [-8.091, 0.871, 7.571], [-4.804, 0.919, 7.558], [-4.884, 2.846, 7.996], [-3.231, -0.048, 8.022], [-6.445, -0.03, 8.178], [-4.821, -2.86, 8.181], [-8.083, -2.769, 8.198], [-0.05, 0.038, 8.25], [-5.26, 3.342, 9.749], [-6.266, -0.468, 10.047], [-0.467, 0.404, 10.116], [-5.104, -2.799, 10.1], [-7.712, -2.697, 10.138], [-3.781, 3.977, 10.962], [-8.194, 0.273, 11.055], [-6.043, 2.029, 11.031], [-3.041, -1.097, 11.041], [-3.433, 1.398, 11.052], [-8.739, -1.302, 12.196], [-1.934, 1.702, 12.191], [-6.204, -1.928, 12.174], [-4.068, 0.001, 12.193], [-4.404, 2.43, 12.227], [-6.574, 0.618, 12.264], [-3.703, -2.424, 12.279], [-1.576, -0.684, 12.28], [-5.926, -4.326, 12.319], [-3.36, 3.402, 14.152], [-0.484, 0.301, 14.161], [-5.206, -0.952, 14.165], [-3.046, 0.916, 14.152], [-2.671, -1.568, 14.165], [-4.841, -3.437, 14.18], [-7.38, -2.795, 14.16], [-7.708, -0.328, 14.184], [-5.557, 1.535, 14.182], [-5.927, -4.345, 16.102], [-8.799, -1.237, 16.13], [-1.953, 1.868, 16.124], [-1.596, -0.614, 16.129], [-4.481, 2.509, 16.118], [-4.125, -0.006, 16.12], [-3.767, -2.482, 16.131], [-6.648, 0.631, 16.124], [-6.286, -1.865, 16.11], [-0.532, 0.311, 18.071], [-3.403, 3.424, 18.064], [-3.056, 0.95, 18.062], [-2.687, -1.547, 18.065], [-5.565, 1.567, 18.063], [-5.215, -0.914, 18.058], [-4.848, -3.415, 18.067], [-7.729, -0.311, 18.054], [-7.371, -2.801, 18.058], [-1.609, -0.613, 19.998], [-4.498, 2.517, 20.006], [-4.124, 0.012, 20.005], [-3.767, -2.478, 19.988], [-6.656, 0.645, 20.006], [-6.28, -1.864, 20.004], [-5.929, -4.357, 19.992], [-8.807, -1.239, 20.012], [-1.958, 1.864, 20.008]]}}], "notes_on_the_results": {"notes": ["in cells 1 and 2 the two interfaces together hold much more O than the semiconductor's formula gives, as the search could add and remove atoms; a real contact with less O to draw on could have another barrier", "at electron barriers under 0.37 eV the Fermi level is inside r²SCAN's own conduction band, whose electrons may hold the barrier up", "a negative interface energy may mean that the two crystals gain by reacting, or may come from where a free chemical potential was put in its range. The barrier is that of the arrangements found, and another search could give a different one", "the search could add or remove atoms at the chemical potentials given, as if from a reservoir, and the interface energy includes what that gained; had the two crystals been their only source, with pure elements left over, the same cells would give 1.54 J/m², or less if those elements reacted in turn"]}, "run_times": ["structure search with the learned potential PET-MAD, 5 runs (137 to 202 atoms): 392 to 1,105 s each on 16 vCPUs (AMD EPYC, Intel Xeon).", "r²SCAN relaxation in our DFT code, 2 runs (142 to 163 atoms): 467 to 695 s each on 16 vCPUs (AMD EPYC).", "r²SCAN single point in our DFT code (142 atoms): 1,242 s on 16 vCPUs (Intel Xeon).", "r²SCAN single point in our DFT code (163 atoms): 252 s on 16 vCPUs (Intel Xeon)."]}